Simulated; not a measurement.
{"formula": "Y6P2Se3S", "space_group": "C2/m", "property": "band gap", "method": {"name": "HSE06, without phonons or spin–orbit coupling", "program": "dft", "known_error": "In our tests HSE06 closed several narrow gaps, of up to 0.3 eV, and an optical one of 0.75 eV. A zero can also be false where the real crystal has a lower symmetry."}, "notes": ["The calculation keeps the crystal's symmetry, so it could miss a gap that needs orbitals or charges to order, or atoms to pair."], "structure": {"cell": {"a": 17.652, "b": 4.007, "c": 8.115, "beta": 104.4}, "sites": [["Y", "4i", 0.1639, 0, 0.599], ["Y", "4i", 0.1724, 0, 0.0704], ["Y", "4i", 0.4935, 0, 0.2597], ["P", "4i", 0.3339, 0, 0.168], ["Se", "2a", 0, 0, 0], ["Se", "4i", 0.3348, 0, 0.6661], ["S", "2c", 0, 0, 0.5]], "relaxed_in": "r²SCAN", "starting_structure": "a calculated one from the Alexandria database"}, "values": {"band_gap_eV": 0.0}, "ground_state": {"method": "r²SCAN", "program": "dft", "energy_above_hull_meV_per_atom": 3, "band_gap_eV": 0.0, "magnetic_order": "none"}, "run_times": {"this_property": ["HSE06 single point with band energies (12 atoms, 80 k-points, bands at 10 k-points): 37 s on 16 vCPUs (AMD EPYC)."]}}